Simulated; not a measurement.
{"formula": "HfFeGe", "space_group": "P-62m", "property": "phonon spectrum", "method": {"name": "harmonic phonons by finite displacements in r²SCAN", "program": "The DFT code for the forces and phonopy 4.13 for the interpolation, with our own scripts for the force constants and sums", "known_error": "In our tests on crystals that r²SCAN makes magnetic metals, the highest optical frequency at Γ, without any longitudinal shift, was typically 4% from the measured one and at worst 19% (12 crystals), but it gave a stable ferromagnet (hcp Co) a large imaginary mode in two programs."}, "notes": ["The force constants are from frozen waves at 9 distinct wavevectors, on a superlattice that is at least 13 Å across.", "The k-mesh stands for a supercell 46 Å across, and not the 48 or more that we aim at in a metal, to keep within our limits on one calculation's memory and time.", "Its magnetic state has less symmetry than its space group, as has any distortion that comes with it, which can split modes, and where it makes two kinds of one named point, the softer is listed.", "The electrons are smeared by 0.15 eV, which weakens any anomaly that comes from the Fermi surface.", "The sums over the modes are given whether or not the crystal survives to each temperature, and leave out anharmonicity, thermal expansion, the electrons' part and the spins' part.", "The forces are those of its calculated ferrimagnetic order at 0 K.", "The k-points can move a metal's low modes far: in our tests a denser mesh raised one by half in one metal, and made a large imaginary one real in another.", "An instability that the Fermi surface causes between the calculated wavevectors could be missed, as could a weak one to a uniform strain.", "The Debye temperature is that of a Debye spectrum with the same mean frequency, and can lie far from the usual one, which rests on the sound waves.", "The dispersion's lines are in the reciprocal axes of the conventional cell, and run from Γ up to the wave that doubles the primitive cell. A point with * is interpolated, which is least sure for the lowest branches, and can make a real mode imaginary. The moments make some equivalent directions unlike. Each line is only one of those, and its indices don't say which.", "The values leave out spin–orbit coupling.", "The remaining notes are on the crystal's structure and ground state.", "A real form can lie above another if it is made at high pressure or temperature. DFT can also misrank two forms, as r²SCAN puts rutile above anatase, and hcp Co above bcc.", "r²SCAN puts the magnetic metals Cr, Fe and Co too low in energy beside many of their compounds, so one that has been made can seem unstable, most of all where that element is among its competing phases.", "r²SCAN can give a metal moments that are too large, or that the real one lacks, and can choose the wrong order."], "caution": "The crystal's structure or ground state is in some doubt; see the notes after the results.", "values": {"has_imaginary_modes": false, "highest_frequency_cm-1": 298, "optical_frequencies_at_gamma_cm-1": [97, 99, 101, 121, 126, 129, 152, 168, 168, 169, 169, 175, 177, 192, 215, 234, 235, 236, 244, 244, 249, 257, 266, 270], "frequencies_at_zone_boundary_cm-1": {"M": [64, 73, 80, 86, 89, 110, 113, 114, 126, 137, 164, 167, 167, 174, 175, 191, 196, 210, 222, 229, 230, 241, 247, 259, 260, 266, 270], "L": [78, 87, 94, 108, 108, 120, 121, 126, 135, 141, 150, 151, 171, 178, 184, 187, 207, 215, 237, 241, 247, 247, 250, 254, 254, 261, 298], "A": [90, 90, 90, 91, 93, 112, 127, 135, 141, 149, 152, 154, 169, 170, 188, 193, 205, 210, 237, 238, 246, 247, 247, 256, 257, 265, 295]}, "dispersion_cm-1": {"(ζ, 0, 0)": {"ζ = 0": [0, 0, 0, 97, 99, 101, 121, 126, 129, 152, 167, 168, 169, 169, 175, 177, 192, 215, 234, 235, 236, 244, 244, 249, 257, 266, 270], "ζ = 1/4*": [39, 47, 63, 88, 92, 101, 117, 125, 127, 143, 165, 168, 169, 172, 178, 179, 194, 218, 222, 233, 233, 240, 250, 254, 258, 265, 270], "ζ = 1/2": [65, 74, 81, 82, 90, 106, 109, 113, 125, 137, 161, 168, 169, 174, 178, 189, 190, 211, 222, 230, 234, 236, 250, 258, 260, 262, 270]}, "(ζ, ζ, 0)": {"ζ = 0": [0, 0, 0, 97, 99, 101, 121, 126, 129, 152, 167, 168, 169, 169, 175, 177, 192, 215, 234, 235, 236, 244, 244, 249, 257, 266, 270], "ζ = 1/3*": [70, 72, 79, 90, 95, 97, 121, 123, 124, 127, 164, 165, 170, 173, 177, 193, 193, 201, 225, 226, 236, 238, 247, 259, 264, 266, 266], "ζ = 1/2": [64, 73, 80, 86, 89, 110, 113, 114, 126, 137, 164, 167, 167, 174, 175, 191, 196, 210, 222, 229, 230, 241, 247, 259, 260, 266, 270]}, "(0, 0, ζ)": {"ζ = 0": [0, 0, 0, 97, 99, 101, 121, 126, 129, 152, 167, 168, 169, 169, 175, 177, 192, 215, 234, 235, 236, 244, 244, 249, 257, 266, 270], "ζ = 1/4": [68, 70, 93, 106, 107, 108, 109, 119, 120, 134, 148, 155, 174, 177, 190, 191, 197, 210, 236, 237, 244, 246, 247, 248, 262, 265, 284], "ζ = 1/2": [90, 90, 90, 91, 93, 112, 127, 135, 141, 149, 152, 154, 169, 170, 188, 193, 205, 210, 237, 238, 246, 247, 247, 256, 257, 265, 295]}}, "density_of_states": {"bin_width_cm-1": 20, "percent_of_modes": [0, 0, 1, 5, 10, 8, 10, 8, 10, 7, 6, 10, 15, 7, 2]}, "mean_frequency_cm-1": 176, "mean_frequency_by_element_cm-1": {"Hf": 124, "Fe": 194, "Ge": 209}, "debye_temperature_of_the_mean_frequency_K": 337, "widest_gap_cm-1": 0, "zero_point_energy_meV_per_atom": 32.7, "vibrational_free_energy_meV_per_atom": {"50 K": 32, "100 K": 29, "200 K": 12, "298 K": -16, "600 K": -146, "1000 K": -376}, "vibrational_entropy_J_per_K_mol_atoms": {"50 K": 2.6, "100 K": 9.9, "200 K": 22.9, "298 K": 31.9, "600 K": 48.8, "1000 K": 61.4}, "isochoric_heat_capacity_J_per_K_mol_atoms": {"50 K": 6.2, "100 K": 15.1, "200 K": 21.6, "298 K": 23.3, "600 K": 24.5, "1000 K": 24.8}, "isochoric_specific_heat_at_298_K_J_per_g_K": 0.228, "mean_on_site_force_constant_N_per_m": {"Hf": 186, "Fe": 132, "Ge": 203}, "rms_displacement_along_one_axis_at_298_K_Å": {"Hf": 0.064, "Fe": 0.072, "Ge": 0.067}, "rms_displacement_along_one_axis_at_0_K_Å": {"Hf": 0.03, "Fe": 0.042, "Ge": 0.036}, "rms_displacement_by_axis_at_298_K_Å": {"Hf": {"c": 0.063, "perpendicular to c": 0.065}, "Fe": {"c": 0.083, "perpendicular to c": 0.067}, "Ge": {"c": 0.064, "perpendicular to c": 0.068}}}, "structure": {"cell": {"a": 6.698, "c": 3.609}, "sites": [["Hf", "3f", 0.4088, 0, 0], ["Fe", "3g", 0.7507, 0, 0.5], ["Ge", "1a", 0, 0, 0], ["Ge", "2d", "1/3", "2/3", 0.5]], "relaxed_in": "r²SCAN", "starting_structure": "a calculated one from the Materials Project"}, "ground_state": {"method": "r²SCAN", "program": "dft", "energy_above_hull_meV_per_atom": 21, "magnetic_order": "ferrimagnetic", "kind_of_order_is_decided_in_this_method": false}, "notes_on_the_results": {"notes": ["The zone's boundary is listed only where a wave doubles the cell. The softest mode there has 69% of its kinetic energy on Hf and 23% on Ge, and moves the atoms mostly perpendicular to c. Hf moves furthest.", "The spectrum has no gap wider than 6 cm⁻¹.", "The remaining notes are on the crystal's structure and ground state.", "The crystal lies 21 meV per atom above another structure of this formula, one from our own calculations in space group Pnma.", "The magnetic order is undecided, since most of the net moment is that of Fe spins, alone or in chains or layers, on which the other spins' couplings largely cancel, and no order was obtained that differs only in that these alternate.", "A non-collinear magnetic order, of which none was calculated, is likely to be lower.", "In its magnetic order, a distortion shifts atoms by up to 0.01 Å, which is averaged out in the structure that is given."]}, "run_times": {"this_property": ["r²SCAN single point, 106 runs (spin-polarised): from 35 s (9 atoms, 512 k-points) to 15 min (36 atoms, 128 k-points) on 16 vCPUs, summing to 9.4 h.", "phonopy, phonon spectrum and thermal properties from given force constants (9 atoms): 2 s on 4 vCPUs (AMD EPYC).", "phonopy, phonon density of states from given force constants (9 atoms): 2 s on 4 vCPUs (AMD EPYC).", "phonopy, phonon dispersion from given force constants (9 atoms): 1 s on 4 vCPUs (AMD EPYC).", "Together these used 150 vCPU-hours."]}}